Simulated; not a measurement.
{"formula": "CsBaP3", "space_group": "C2/m", "property": "relaxed structure and formation energy", "method": {"name": "r²SCAN+rVV10", "program": "dft"}, "notes": ["A learned potential took the relaxation's first steps, and DFT finished it. No distortion of lower symmetry was looked for, except any that an order of spins or orbitals brings, so the crystal may be unstable against one.", "The hull is built from a list of measured and predicted phases of these elements, in the same method. Most of those were relaxed by a learned potential and then loosely by DFT, which in a few left the potential's cell as it was.", "A label such as P1 counts that element's sites, in the structure's order.", "The formation energy is relative to bcc Cs, bcc Ba and black P (measured enthalpies usually start from red P or else from white P, which lies higher).", "Our list of phases has no other structure of this formula, so none was compared."], "caution": "Some of these results are doubtful; see the notes after them.", "structure": {"cell": {"a": 9.476, "b": 8.407, "c": 9.191, "beta": 119.94}, "sites": [["Cs", "4g", 0, 0.2399, 0], ["Ba", "4i", 0.275, 0, 0.4902], ["P", "4i", 0.1769, 0, 0.7701], ["P", "8j", 0.037, 0.218, 0.6366]], "relaxed_in": "r²SCAN+rVV10", "before_relaxation": {"source": "a guess, made by putting other elements into another crystal's structure, and relaxing or resizing it with learned potentials", "space_group": "C2/m", "cell": {"a": 9.504, "b": 8.447, "c": 9.268, "beta": 119.71}, "sites": [["Cs", "4g", 0, 0.2465, 0], ["Ba", "4i", 0.2663, 0, 0.4922], ["P", "4i", 0.1644, 0, 0.7707], ["P", "8j", 0.0438, 0.2216, 0.6359]]}}, "values": {"formation_energy_eV_per_atom": -0.845, "energy_above_hull_meV_per_atom": 33, "cohesive_energy_eV_per_atom": 3.57, "band_gap_eV": 0.89, "gap_is_direct": false, "least_direct_gap_eV": 0.99, "density_g_per_cm3": 3.8, "volume_Å3_per_atom": 31.72, "magnetic_order": "none", "dimensions_of_bonding": 3, "is_polar": false, "nearest_neighbours_Å": {"P–P": 2.24, "Ba–P": 3.14, "Cs–P": 3.49}, "neighbours": {"Cs": "8 P at 3.49 to 3.99 Å", "Ba": "7 P at 3.14 to 3.50 Å [3 more P at 3.64 to 3.72 Å]", "P1": "2 P at 2.24 Å (110° apart), 1 Ba at 3.14 Å and 4 Cs (2 at 3.49 and 2 at 3.86 Å)", "P2": "2 P at 2.24 Å (112° apart), 4 Ba at 3.17 to 3.64 Å and 2 Cs at 3.53 and 3.99 Å"}, "lowest_mixture_of_other_formulas": [{"formula": "Cs2P3", "space_group": "Fmmm", "share_of_atoms": 0.5, "formation_energy_eV_per_atom": -0.621, "structure_is_from": "the Materials Project"}, {"formula": "Ba3P4", "space_group": "Fdd2", "share_of_atoms": 0.35, "formation_energy_eV_per_atom": -1.186, "structure_is_from": "the Materials Project"}, {"formula": "BaP2", "space_group": "P2_1/c", "share_of_atoms": 0.15, "formation_energy_eV_per_atom": -1.016, "structure_is_from": "the Materials Project"}], "energy_above_that_mixture_meV_per_atom": 33}, "notes_on_the_results": {"notes": ["Through its 7 P, Ba shares a face with 1 Ba, edges with 2 Ba, and corners with 4 Ba. That count leaves out Cs.", "No moments survive from a start with parallel spins.", "The band gap is indirect, from the zone-boundary point k = (1, 0, −0.5) to Γ. The least direct gap lies at a point near k = (0, 0.72, 0.5). Here k is in the reciprocal axes of the conventional cell.", "At its size, the gap in r²SCAN+rVV10 is typically 20 to 40% too narrow, by our tests, and can be under half the real one."], "on_the_method": {"known_error": "On compounds with a large volume per atom in our tests, it missed measured formation enthalpies by 0.06 eV per atom and volumes by 1.7% on average. Its competing phases and elements may have used any of our builds. Put on one zero, their energies agreed within 0.13 meV per atom in nine of ten, but about one magnetic run in fifty ended in another state."}}, "run_times": {"relaxation_and_ground_state": ["The learned potential PET-MAD, first guess at the structure, which DFT may not use (10 atoms): 18 s on 4 vCPUs (Intel Xeon).", "r²SCAN+rVV10 single point (10 atoms, 32 k-points, spin-polarised): 18 s on 4 vCPUs (Intel Xeon).", "r²SCAN+rVV10 single point (10 atoms, 128 k-points): 12 s on 16 vCPUs (Intel Xeon).", "r²SCAN+rVV10 relaxation (10 atoms, 60 k-points, 8 steps): 17 s on 16 vCPUs (Intel Xeon).", "r²SCAN+rVV10 single point with band energies, 2 runs (10 atoms, 75 k-points): 9 s (bands at 133 k-points) and 10 s (bands at 53 k-points) on 16 vCPUs (Intel Xeon).", "r²SCAN+rVV10 single point with band energies (10 atoms, 75 k-points, bands at 15 k-points): 14 s on 4 vCPUs (Intel Xeon).", "Together these used 16 vCPU-minutes."]}}